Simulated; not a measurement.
{"formula": "Ti6Bi2N", "space_group": "P-3m1", "property": "magnetic ground state among collinear orders", "method": {"name": "r²SCAN", "program": "our DFT code", "known_error": "On metals with no moment on V to Ni or in an f shell in our tests, it told rightly whether a magnet has a net moment or is an antiferromagnet in 4 of 7, gave moments to 7 of 18 that have no magnetic order, and made weak magnets' moments several times too large. Its competing phases and elements may have used any of our builds. Put on one zero, their energies agreed within 0.13 meV per atom in nine of ten, but about one magnetic run in fifty ended in another state."}, "notes": ["The moments are spins alone, and a site's is that within a sphere whose radius is about 0.4 of its atom's shortest bond.", "The values with spin–orbit coupling rest on a further run, with no atom moved and the spins started along c. All the others leave it out."], "caution": "Some of these results are doubtful; see the notes after them.", "structure": {"cell": {"a": 5.979, "c": 4.877}, "sites": [["Ti", "6i", 0.1587, 0.8413, 0.2614], ["Bi", "2d", "1/3", "2/3", 0.7584], ["N", "1a", 0, 0, 0]], "relaxed_in": "r²SCAN", "starting_structure": "a calculated one from the Alexandria database"}, "values": {"magnetic_order": "antiferromagnetic", "kind_of_order_is_decided_in_this_method": false, "net_moment_μB_per_formula_unit": 0.0, "site_moments_μB": {"Ti": [0.24, -0.24, 0.13, -0.13]}, "with_spin_orbit": {"sizes_of_spin_moments_μB": {"Ti": {"from": 0.15, "to": 0.28}}}, "without_it_on_the_same_k_points": {"sizes_of_spin_moments_μB": {"Ti": {"from": 0.14, "to": 0.27}}}, "list_of_orders": [{"order": "spins opposed in 2/3 of the bridged Ti–Ti pairs at 2.85 Å, none of the other Ti–Ti pairs at 2.85 Å and all of the Ti–Ti pairs at 4.16 Å", "energy_meV_per_magnetic_atom": -0.4}, {"order": "spins opposed in all of the bridged Ti–Ti pairs at 2.85 Å, none of the other Ti–Ti pairs at 2.85 Å and all of the Ti–Ti pairs at 4.16 Å", "energy_meV_per_magnetic_atom": -0.4}, {"order": "the ground state's order (spins opposed in 2/3 of the bridged Ti–Ti pairs at 2.85 Å, 1/3 of the other Ti–Ti pairs at 2.85 Å and all of the Ti–Ti pairs at 4.16 Å)", "energy_meV_per_magnetic_atom": -0.4}, {"order": "no moments", "energy_meV_per_magnetic_atom": 0}]}, "ground_state": {"method": "r²SCAN", "program": "our DFT code", "energy_above_hull_meV_per_atom": 64}, "repeats": [{"of": "relaxation and ground state", "report": ["VASP relaxed Ti₆Bi₂N again in r²SCAN, from our DFT code's structure but with its own starting spins, with VASP's own PAW files and energies of the elements. Our DFT code's values are in brackets.", "It has space group P-3m1, with a = 5.988 Å (5.979 Å), c = 4.873 Å (4.877 Å), and no atom shifted by more than 0.004 Å within the cell.", "Formation energy: −0.589 eV per atom (−0.588).", "Volume: 16.81 Å³ per atom (16.78).", "Gap: 0.00 eV (0.00).", "Net moment: 0.00 μB per formula unit (0.00).", "Largest site moment: 0.29 μB (0.24).", "Magnetism: undecided, since the lowest states are too close to rank with confidence. The results here are for one of them, which is antiferromagnetic, with no net moment. Spins are opposed in half of the Ti–Ti pairs at 2.85 Å and in 1/3 at 3.04 Å. The pairs that N bridges at over 140° are Ti–N–Ti at 4.16 Å (180°), all opposed. The moments within atomic spheres, whose radii are about 0.4 of each atom's shortest bond and so grow with it, are Ti ±0.29 and ±0.15 μB. DFT often gives a metal weak moments that the real one lacks, so these may not be real.", "This is the lowest state found from 11 collinear starts. On the structure relaxed from parallel spins, rougher runs with fewer k-points give the states these energies in meV per Ti, by the share of pairs that are opposed: this order (2/3 of bridged Ti–Ti at 2.84 Å, 1/3 of other Ti–Ti at 2.86 Å and all of Ti–Ti at 4.15 Å), −0.4; all of bridged Ti–Ti at 2.84 Å, none of other Ti–Ti at 2.86 Å and all of Ti–Ti at 4.15 Å, −0.4; 2/3 of bridged Ti–Ti at 2.84 Å, none of other Ti–Ti at 2.86 Å and all of Ti–Ti at 4.15 Å, −0.4; no moments, 0. With each relaxed and with the full k-points, this state lies 1.1 meV per Ti below the state without moments. The list leaves out further states, from +1.1 up.", "This order strains the crystal by up to 0.3% and shifts atoms by up to 0.01 Å, which is averaged out in the structure above."], "run_times": {"this_calculation": ["VASP, r²SCAN single point, 6 runs (9 atoms): from 2.7 min (36 k-points, spin-polarised, light settings) to 14 min (243 k-points, spin-polarised, light settings) on 4 vCPUs (AMD EPYC), summing to 50 min.", "VASP, r²SCAN single point, 9 runs (spin-polarised): from 7.5 min (9 atoms, 243 k-points, light settings) to 61 min (18 atoms, 144 k-points, light settings) on 16 vCPUs, summing to 2.6 h.", "The learned potential PET-OMat, finite-difference Hessian to precondition DFT's relaxation, 3 runs (9 atoms): 7 to 16 s each on 4 vCPUs, summing to 30 s.", "VASP, r²SCAN relaxation, 2 runs (9 atoms, 150 k-points, spin-polarised): 6.0 min (2 steps) and 28 min (3 steps) on 16 vCPUs.", "VASP, r²SCAN relaxation (9 atoms, 384 k-points, spin-polarised, 3 steps): 30 min on 32 vCPUs (AMD EPYC).", "VASP, r²SCAN single point with band energies (9 atoms, 384 k-points, bands at 205 k-points, spin-polarised): 25 min on 16 vCPUs (Intel Xeon).", "Together these used 76 vCPU-hours."]}}], "notes_on_the_results": {"notes": ["By their coarse meshes of k-points, the list's energies can be several meV off.", "The magnetic order is undecided, since the lowest states are too close to rank with confidence. The values are for one of them. Spins are opposed in half of the Ti–Ti pairs at 2.85 Å and in 1/3 at 3.03 Å. The pairs that N bridges at over 140° are Ti–N–Ti at 4.16 Å (180°), all opposed. DFT often gives a metal weak moments that the real one lacks, so this one's may not be real.", "This is the lowest state found from 11 collinear starts. The list's distances and energies, per Ti, are from rougher runs with fewer k-points, on the structure relaxed from parallel spins. With the two compared states relaxed and with the full k-points, this state lies 0.3 meV per Ti below the state without moments.", "In its magnetic order, a distortion strains the crystal by up to 0.3%, which is averaged out in the structure that is given."]}}